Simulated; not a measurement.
{"formula": "Sr3Zn3In", "space_group": "Cmcm", "property": "surface energy and work function", "of": {"face": "(0 0 1)", "termination": "half a plane of SrZn, with Sr at 2.17 Å beneath it as cut"}, "method": {"name": "r²SCAN on a slab", "program": "dft", "known_error": "In our r²SCAN tests, work functions were 0.2 eV too low on average and up to 0.7 (37 faces of 16 crystals), and five elements' mean surface energies within 21% of measurement; compounds' are untested."}, "notes": ["The surface stress is rough: in our test on one face of a metal, it went from 0.8 to 1.9 N/m with the mesh and the thickness.", "The cut leaves half of one plane on each side, and a face that ends in a whole plane can have very different values.", "The cut breaks 18.6 Sr–Zn (3.38 to 3.50 Å), 11.1 Sr–Sr (4.00 Å), 3.7 Sr–In (3.71 Å) and 3.7 Zn–Zn (2.65 Å) bonds per nm², for the two new faces together.", "The slab is bare and stoichiometric. A learned potential (PET-OMat) chose its cut and starting positions, from which r²SCAN relaxed it. A reconstruction may have been missed, and no other thickness was tried."], "structure": {"cell": {"a": 4.679, "b": 11.509, "c": 14.815}, "sites": [["Sr", "4c", 0, 0.0101, 0.25], ["Sr", "8f", 0, 0.2813, 0.6033], ["Zn", "4c", 0, 0.3142, 0.25], ["Zn", "8f", 0, 0.431, 0.0958], ["In", "4a", 0, 0, 0]], "relaxed_in": "r²SCAN", "starting_structure": "a calculated one from the Alexandria database", "slab": {"atoms": 28, "thickness_A": 14.8, "surface_cell": {"a": 4.68, "b": 11.51, "gamma": 90.0}}}, "values": {"surface_energy_J_per_m2": 0.73, "work_function_eV": 2.92, "tensile_surface_stress_averaged_over_directions_N_per_m": 0.0, "outer_atoms_move_out_from_slab_middle_A": {"Zn": -0.32, "Sr": -0.02}}, "ground_state": {"method": "r²SCAN", "program": "dft", "energy_above_hull_meV_per_atom": 16, "magnetic_order": "none"}, "notes_on_the_results": {"notes": ["Another cut of this face gives 0.6 J/m², as the mean of its two sides."]}, "run_times": {"this_property": ["The learned potential PET-OMat, first guess at the structure, which DFT may not use (14 atoms): 9 s on 4 vCPUs (AMD EPYC).", "The learned potential PET-OMat, screening and relaxations of candidate slabs, 3 runs (at most 112 atoms): from 41 s (1 face) to 8.1 min (14 faces) on 16 vCPUs, summing to 9.6 min.", "r²SCAN relaxation in a fixed cell, 4 runs (cell with vacuum): from 26 s (14 atoms, 64 k-points, 5 steps) to 72 s (70 atoms, 12 k-points, 7 steps) on 16 vCPUs, summing to 3.2 min.", "r²SCAN single point, 8 runs: from 15 s (14 atoms, 576 k-points) to 65 s (14 atoms, 560 k-points) on 16 vCPUs, summing to 5.7 min.", "Together these used 4.9 vCPU-hours.", "These runs were for 4 cuts of its faces together."]}}